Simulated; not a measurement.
{"formula": "In2TeSe", "space_group": "P-6m2", "property": "band gap under pressure", "method": {"name": "r²SCAN+rVV10, from cells of slightly less and more volume with the shape and atoms relaxed, at 0 K", "program": "dft", "known_error": "In our tests of r²SCAN on nine mostly stiff crystals without moments, the gap's dE/d ln V was on average 1.0 eV from the measured one and its dE/dP 7 meV per GPa, though a soft crystal's error per GPa can be many times that."}, "notes": ["Its molecules, chains or layers are only weakly bound to one another, so the modulus, and any slope per GPa, is rough.", "The slopes leave out spin–orbit coupling, which can change them."], "caution": "Some of these results are doubtful; see the notes after them.", "structure": {"cell": {"a": 4.169, "c": 17.249}, "sites": [["In", "2g", 0, 0, 0.0803], ["In", "2h", "1/3", "2/3", 0.419], ["Te", "2i", "2/3", "1/3", 0.1647], ["Se", "2g", 0, 0, 0.3504]], "relaxed_in": "r²SCAN+rVV10", "starting_structure": "a calculated one, made by putting other elements into a structure from the Materials Project or the Crystallography Open Database and relaxing it with the learned potential PET-OMat"}, "values": {"gap_slope_with_pressure_meV_per_GPa": 0.3, "gap_slope_with_log_volume_eV": -0.01, "least_direct_gap_slope_with_log_volume_eV": -0.01, "hydrostatic_bulk_modulus_GPa": 23.4}, "ground_state": {"method": "r²SCAN+rVV10", "program": "dft", "energy_above_hull_meV_per_atom": 19, "band_gap_eV": 0.4, "band_gap_with_spin_orbit_eV": 0.31, "magnetic_order": "none"}, "notes_on_the_results": {"notes": ["With 2% less and more volume (steps of 0.02 in ln V), and the shape and atoms relaxed, the pressure changes by +0.52 and −0.42 GPa, which is a bulk modulus of 23.4 GPa. Each 1% of volume changes a by 0.19% and c by 0.62%.", "The r²SCAN+rVV10 gap changes by +1 meV when squeezed and by +1 meV when stretched, so dE/d ln V is −0.01 eV and dE/dP is 0.3 meV per GPa. The two sides differ, so that slope is rough.", "The gap stays direct, so the least direct gap has nearly the same slope.", "A slope of under 1 eV in the volume is within the method's error, so even its sign is unsure.", "The remaining notes are on the crystal's structure and ground state.", "In r²SCAN+rVV10, a gap as narrow as this crystal's is often half the real one, or less."]}, "run_times": {"this_property": ["r²SCAN+rVV10 relaxation in a fixed cell, 7 runs (8 atoms, 243 k-points): from 8 s (1 step) to 18 s (5 steps) on 16 vCPUs (AMD EPYC), summing to 88 s.", "r²SCAN+rVV10 single point with band energies, 3 runs (8 atoms, 128 k-points, bands at 26 k-points): 23 s each on 4 vCPUs (AMD EPYC), summing to 69 s.", "Together these used 28 vCPU-minutes."]}}